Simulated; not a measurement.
{"formula": "Ta4Nb2W5", "space_group": "P-1", "property": "optical response and colour of a metal", "method": {"name": "r²SCAN", "program": "dft", "known_error": "In our tests on 21 metals, its reflectance near 633 nm missed the measured one by 4 percentage points in the median, but by 19 to 28 in copper, TiN and AuAl₂, and in an earlier test by 38 in VN."}, "notes": ["The spectrum is that of independent particles, without local fields or spin–orbit coupling. The free electrons' damping isn't calculated, but taken as 0.1 eV. The transitions between bands are smeared by 0.1 eV, and their lifetimes, which would smooth peaks and dips, are left out.", "A reflectance is a flat surface's at normal incidence, and the colour is that of its mirror reflection in daylight. They and ε are means over polarisations. The film is free-standing and has that mean ε, and the sunlight is AM1.5G. The sphere is far smaller than the wavelength, and a value for a range is a mean over photon energy.", "The lowest plasmon is taken as the first energy at which ε₁ rises through zero with an ε₂ under 2, or under 5 if that zero is sharp. The strongest peak of energy loss can lie far higher. Over 8 eV ε₁ often grazes zero, so the plasmon can be many eV wide, and another zero could have counted. Its energy hasn't been tested against measurement."], "values": {"unscreened_plasma_energy_of_free_electrons_eV": 6.53, "least_unscreened_plasma_energy_over_polarisations_eV": 6.16, "polarisation_of_plasmon_and_onset": "none, as they are those of the mean ε", "lowest_plasmon_eV": 23.75, "interband_onset_eV": null, "reflectance_percent": {"450 nm": 52, "550 nm": 54, "633 nm": 57, "650 nm": 58}, "permittivity_at_633_nm": {"ε1": -2.8, "ε2": 22}, "interband_ε2": {"0.5 eV": 59, "0.75 eV": 31, "1 eV": 23, "1.25 eV": 20, "1.5 eV": 21, "2 eV": 21, "3 eV": 19, "5 eV": 19}, "plasmonic_quality_−ε1/ε2_at_633_nm": 0.13, "colour_CIELAB": {"L*": 79, "a*": 1, "b*": 3, "C*": 3}, "sunlight_absorbed_by_an_opaque_piece_percent": 34, "daylight_through_a_10_nm_film_percent": 21, "width_of_hyperbolic_range_eV": 0.0, "absorption_of_a_small_sphere_in_water_um2_per_um3": {"400 to 700 nm": 13, "700 to 1350 nm": 4.8}, "mean_interband_ε2_from_800_to_2500_nm": 27}, "structure": {"cell": {"a": 2.82, "b": 7.023, "c": 9.526, "alpha": 92.21, "beta": 95.35, "gamma": 97.87}, "sites": [["Ta", "2i", 0.1777, 0.6411, 0.9068], ["Ta", "2i", 0.3639, 0.2701, 0.8168], ["Nb", "2i", 0.0952, 0.8173, 0.4551], ["W", "1a", 0, 0, 0], ["W", "2i", 0.2763, 0.4529, 0.3653], ["W", "2i", 0.4485, 0.0937, 0.272]], "relaxed_in": "r²SCAN", "starting_structure": "a calculated one from the Alexandria database"}, "ground_state": {"method": "r²SCAN", "program": "dft", "energy_above_hull_meV_per_atom": 46, "magnetic_order": "none"}, "notes_on_the_results": {"notes": ["The free electrons' plasma energy is 6.53 eV (6.8 at 32° from a, 6.6 at 48° from b and 6.2 at 34° from c). The mean ε₁ first rises through zero at 2.37 eV, but with an ε₂ of 20 that is too damped to count as a plasmon. The lowest zero that is sharp, or has little loss, is the plasmon at 23.75 eV.", "Up to 8 eV, the mean ε₂ of the transitions between bands has a local peak of 21 at 5.3 eV. It is already over 1 at 0.3 eV, the lowest energy that is looked at, so no onset is given. A clear window, in which it stays under 1 just above the plasmon, is looked for only where the plasmon lies under 5 eV.", "At 633 nm, depending on the polarisation, the reflectance runs from 56 to 59%, a contrast of 3 points.", "The absorption of a small sphere of it in water has no strong, clear peak between 0.5 and 5 eV, but rises to 26 μm² per μm³ by 5 eV. The sphere's plasmon needs ε₁ near −3.5 and a small ε₂.", "From 2.25 eV to 3.24 eV, ε₁ is negative for one polarisation and positive for another, and that is the widest of several such stretches. But to count as hyperbolic it has to be larger in size than ε₂ in both, and no such range is 0.05 eV wide. Within that stretch it comes nearest at 2.36 eV, where ε is −0.83 + 20i at 26° from c and 0.81 + 19i nearly perpendicular to the bc plane."]}, "run_times": {"this_property": ["r²SCAN single point with independent-particle optics (11 atoms, 360 k-points, 180-point k-mesh for the optics, 188 bands, k·p interpolation between the k-points): 2.5 min on 16 vCPUs (AMD EPYC)."]}}